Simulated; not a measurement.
{"formula": "Mg3InTe4", "space_group": "I-42m", "property": "optical response and colour of a metal", "method": {"name": "r²SCAN+rVV10", "program": "dft", "known_error": "In our tests on 21 metals, its reflectance near 633 nm missed the measured one by 4 percentage points in the median, but by 19 to 28 in copper, TiN and AuAl₂, and in an earlier test by 38 in VN."}, "notes": ["The spectrum is that of independent particles, without local fields or spin–orbit coupling. The free electrons' damping isn't calculated, but taken as 0.1 eV. The transitions between bands are smeared by 0.1 eV, and their lifetimes, which would smooth peaks and dips, are left out.", "A reflectance is a flat surface's at normal incidence, and the colour is that of its mirror reflection in daylight. They and ε are means over polarisations. The film is free-standing and has that mean ε, and the sunlight is AM1.5G. The sphere is far smaller than the wavelength, and a value for a range is a mean over photon energy.", "The lowest plasmon is taken as the first energy at which ε₁ rises through zero with an ε₂ under 2, or under 5 if that zero is sharp. The strongest peak of energy loss can lie far higher."], "structure": {"cell": {"a": 6.556, "c": 13.102}, "sites": [["Mg", "2a", 0, 0, 0], ["Mg", "4d", 0, 0.5, 0.25], ["In", "2b", 0, 0, 0.5], ["Te", "8i", 0.2351, 0.2351, 0.1307]], "relaxed_in": "r²SCAN+rVV10", "starting_structure": "a calculated one from the Alexandria database"}, "values": {"unscreened_plasma_energy_of_free_electrons_eV": 1.82, "least_unscreened_plasma_energy_over_polarisations_eV": 0.6, "polarisation_of_plasmon_and_onset": "across c", "lowest_plasmon_eV": 0.83, "interband_onset_eV": 1.35, "width_of_clear_window_above_plasmon_eV": 0.52, "reflectance_percent": {"450 nm": 26, "550 nm": 24, "633 nm": 21, "650 nm": 21}, "permittivity_at_633_nm": {"ε1": 6.9, "ε2": 1.9}, "interband_ε2": {"0.5 eV": 0.0, "0.75 eV": 0.0, "1 eV": 0.0, "1.25 eV": 0.17, "1.5 eV": 1.6, "2 eV": 1.8, "3 eV": 4.8, "5 eV": 15}, "colour_CIELAB": {"L*": 55, "a*": -2, "b*": -3, "C*": 4}, "sunlight_absorbed_by_an_opaque_piece_percent": 77, "daylight_through_a_10_nm_film_percent": 71, "width_of_hyperbolic_range_eV": 0.47, "absorption_of_a_small_sphere_in_water_um2_per_um3": {"400 to 700 nm": 6.2, "700 to 1350 nm": 1.6}, "mean_interband_ε2_from_800_to_2500_nm": 0.32}, "ground_state": {"method": "r²SCAN+rVV10", "program": "dft", "energy_above_hull_meV_per_atom": 115, "magnetic_order": "none"}, "notes_on_the_results": {"notes": ["The free electrons' plasma energy is 1.82 eV (2.2 across c and 0.6 along c). The plasmon is given for light polarised across c, where the crystal conducts best. With the transitions between bands, the lowest plasmon lies at 0.83 eV, where that polarisation's ε₁ rises through zero and ε₂, with the free electrons' part, is 0.83. By axis, the lowest plasmons are: 0.83 eV across c and none under 8 eV (a zero at 0.20 eV is too damped) along c.", "Up to 8 eV, the mean ε₂ of the transitions between bands has local peaks of 5.2 at 3.2 eV and 16 at 4.9 eV. For light polarised across c, the ε₂ of the transitions between bands first reaches 1 at 1.35 eV. It stays under 1 from the plasmon up to 1.35 eV, which is a clear window of 0.52 eV.", "At 633 nm, depending on the polarisation, it reflects 19% across c and 25% along c, a contrast of 6 points.", "Between 0.5 and 5 eV, a small sphere of it in water absorbs with its most prominent peak at 0.68 eV, where its cross-section for each volume is 32 μm² per μm³ and ε is −3.4 + 1.5i for the polarisation that absorbs most. The sphere's plasmon needs ε₁ near −3.5 and a small ε₂.", "From 0.3 eV, the lowest energy that is looked at, to 0.77 eV the crystal is hyperbolic: ε₁ is negative for one polarisation and positive for another, and in both larger in size than ε₂. The loss matters least at 0.48 eV, where ε is −13 + 4.1i across c and 5.7 + 0.31i along c. Its upper end is set by the negative ε₁, and just beyond it ε is −0.92 + 0.99i across c."]}, "run_times": {"this_property": ["r²SCAN+rVV10 single point with independent-particle optics (8 atoms, 245 k-points, 129 bands, k·p interpolation between the k-points): 1.9 min on 4 vCPUs (Intel Xeon)."]}}